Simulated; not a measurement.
{"formula": "SrMgSbF", "space_group": "P4/nmm", "property": "point defect", "of": {"defect": "F vacancy"}, "method": {"name": "r²SCAN supercell at one k-point, searched from several starting structures in PBEsol, corrected for its size, and set against HSE06's band edges", "program": "VASP 6.6.1, with our DFT code for the band edges and the permittivity, and pydefect 0.10.1 for the correction", "known_error": "Seven anion vacancies' levels were 0.6 eV from measured ones on average; formation energies were 0.5 eV off for Schottky and Frenkel pairs, nearly all in halides, and a like calculation of neutral oxygen vacancies was 0.8 eV off."}, "notes": ["Charges from +1 to −1 were calculated, in a supercell of 48 atoms whose images lie 10.0 Å apart. There, at one mean-value k-point, away from Γ, VASP relaxed six defect structures with PBEsol, and then, with r²SCAN, the best at each charge that the defect held. A relaxation stops, often at its first step in the second functional, once it is predicted to gain under 4 meV more in the first or 8 meV in the second, and that gain is counted. One that runs out of steps may have up to 50 meV left. The size correction (after Kumagai and Oba) uses a static permittivity of 14.8 to 15.7 by axis.", "The remaining notes are on the crystal's structure and ground state.", "The gap in r²SCAN is typically 20 to 30% too narrow, by our tests.", "With spin–orbit coupling a gap in r²SCAN is usually too narrow, so it needn't be nearer the real one than the gap without."], "caution": "Some of these results are doubtful; see the notes after them.", "values": {"host_band_gap_eV": 1.69, "stable_charges": [1, 0], "transition_levels": [{"charges": "+1/0", "above_valence_band_eV": 1.23, "below_conduction_band_eV": 0.46}], "formation_energy_with_fermi_level_at_valence_band_top_eV": {"+1": -0.61, "0": 0.62, "-1": 2.88}, "formation_energy_with_fermi_level_in_mid_gap_eV": 0.24, "growth_for_these_energies": {"favours_the_defect": "most", "chemical_potentials_from_elements_at_0_K_eV": {"F": -5.89}, "in_equilibrium_with": ["the phases into which the crystal would decompose, in its place", "elemental Mg", "solid SrF₂ from the Materials Project", "solid SrMg₂Sb₂ from the Materials Project", "solid Sr₂MgSb₂ from OQMD"]}, "opposite_growth": {"chemical_potentials_from_elements_at_0_K_eV": {"F": -5.18}, "in_equilibrium_with": ["the phases into which the crystal would decompose, in its place", "solid SrF₂ from the Materials Project", "solid SrMg₂Sb₂ from the Materials Project", "solid MgF₂ from the Materials Project", "solid Sr₂Sb₃ from the Materials Project"], "adds_to_formation_energy_eV": 0.71}, "unpaired_electrons": {"+1": 0, "0": 1}, "capture_of_a_carrier": {"charge_before": 0, "captures": "hole", "zero_phonon_line_eV": 1.23, "relaxation_energy_eV": 0.56, "mean_phonon_energy_meV": 19, "huang_rhys_factor": 28.9, "classical_barrier_to_nonradiative_capture_eV": 0.2, "emission_peak_if_radiative_eV": 0.67, "emission_width_at_300_K_eV": 0.41}}, "structure": {"origin_choice": 2, "cell": {"a": 4.467, "c": 9.442}, "sites": [["Sr", "2c", 0.25, 0.25, 0.3725], ["Mg", "2a", 0.75, 0.25, 0], ["Sb", "2c", 0.25, 0.25, 0.8121], ["F", "2b", 0.75, 0.25, 0.5]], "relaxed_in": "r²SCAN", "starting_structure": "a calculated one from the Alexandria database"}, "ground_state": {"method": "r²SCAN", "program": "our DFT code", "energy_above_hull_meV_per_atom": 24, "magnetic_order": "none"}, "notes_on_the_results": {"notes": ["Aligned by the mean electrostatic potential, HSE06's valence-band top lies 0.20 eV below r²SCAN's, and its conduction-band bottom 0.03 eV below r²SCAN's, whose gap is 1.52 eV with the supercell's settings. These values leave out spin–orbit coupling, which narrows the ground state's gap by 0.17 eV. Unless it is said below, a deep level stays put while those edges move, so its depth changes by that edge's shift.", "At a charge of +1, its 4 nearest Sr (at first 2.54 Å away) move about 0.25 Å outwards. At a charge of 0, with one unpaired electron and 72% of the atoms' spin on four Sr, its 4 nearest Sr (at first 2.54 Å away) move about 0.05 Å outwards.", "These energies put the crystal 24 meV per atom above its competing phases of other formulas, which is within the functional's error, so it is taken as level with them, which narrows the chemical potentials' range or fixes them.", "At a charge of 0 the defect can capture a hole from the valence-band top, which frees 1.23 eV. The atoms then move, by 4.2 amu^½ Å in mass-weighted distance, and give 0.56 eV to phonons, so the emission peaks at 0.67 eV. Of that relaxation, 0.17 eV is the correction for the cell's size, mostly for the ions' polarisation beyond it. The motion and its forces are only those within the cell. By the forces that set off that motion, the phonons' mean energy is 19 meV, and so the Huang–Rhys factor is 29. That makes the band 0.25 eV wide at half its height in the cold, and 0.41 eV at 300 K. The two states' parabolas cross 0.20 eV up, which is the classical barrier to capture without light. Any error in HSE06's gap passes into these energies. Stiff modes rule the phonons' mean energy, so the Huang–Rhys factor is a lower bound. In our tests in GaN, this method's emission peaks were 0.15 to 0.9 eV too low.", "F₂ is taken as no richer than at 1000 K and 1 bar, and all else is at 0 K. With the Fermi level less than 0.61 eV above the valence-band top its energy is below zero, so it would form until it had pushed the Fermi level back.", "At a charge of −1, where it isn't stable, the last carriers may be the band's own, which only so small a cell holds near the defect."]}, "run_times": {"this_property": ["Our DFT code, HSE06 single point with band energies (8 atoms, 75 k-points, bands at 3 k-points): 37 s on 16 vCPUs (AMD EPYC).", "Our DFT code, r²SCAN single point with band energies (8 atoms, 147 k-points, bands at 4 k-points): 7 s on 4 vCPUs (AMD EPYC).", "Our DFT code, r²SCAN DFPT Γ-point phonons, permittivity and Born charges with their ground state (8 atoms, 72 k-points, 200-point k-mesh for the density and further k-points of its own for the field's response): 53 s on 16 vCPUs (AMD EPYC).", "pydefect, finite-size charge corrections, 7 runs: 2 s each on 4 vCPUs, summing to 14 s.", "Its runs, timed or not, include those on the perfect crystal, and any on an element, but not those behind its hull of competing phases."]}}